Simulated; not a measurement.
{"formula": "MgRhGe", "space_group": "Pnma", "property": "Bader charges", "method": {"name": "r²SCAN, with Bader's analysis of the density", "program": "our DFT code", "known_error": "In our tests on over 100 crystals, our DFT code's and VASP's mean charges of an element differed by 0.01 e in the median, and by about 0.3 e at most, in perchlorates, where our DFT code's match a calculation with all the electrons."}, "notes": ["A Bader charge is not an oxidation state: in a salt it's usually smaller, and in an alloy it also counts how the atoms share the space.", "Our own script averages the atoms' charges, and gives any maximum of the density on a bond between two like atoms of a non-metal or metalloid to those atoms.", "Electrons between the atoms, as in an electride, count as an atom's unless the density has a maximum there."], "structure": {"cell": {"a": 6.629, "b": 4.09, "c": 7.186}, "sites": [["Mg", "4c", 0.0113, 0.25, 0.1744], ["Rh", "4c", 0.1556, 0.25, 0.5463], ["Ge", "4c", 0.2892, 0.25, 0.8693]], "relaxed_in": "r²SCAN", "starting_structure": "a calculated one from the Alexandria database"}, "values": {"mean_charges_e": {"Mg": 1.62, "Rh": -1.18, "Ge": -0.44}, "mean_basin_volumes_Å3": {"Mg": 6.0, "Rh": 22.8, "Ge": 20.0}}, "ground_state": {"method": "r²SCAN", "program": "our DFT code", "energy_above_hull_meV_per_atom": 0, "magnetic_order": "none"}, "run_times": {"this_property": ["Our DFT code, r²SCAN single point with Bader charges (12 atoms, 450 k-points): 47 s on 4 vCPUs (AMD EPYC)."]}}